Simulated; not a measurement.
{"formula": "AcIrAsO", "space_group": "P4/nmm", "property": "Mössbauer parameters", "of": {"nucleus": "193Ir"}, "method": {"name": "r²SCAN", "program": "dft", "known_error": "These runs use's own PAW data, which differ from the ground state's."}, "notes": ["Spin–orbit coupling is left out, which can move the gradients at and beside Ir. In our tests it moved some heavy elements' by next to nothing, and Bi's in Bi₂Se₃ by over half."], "values": {"sites": {"Ir": {"isomer_shift_mm_per_s": -0.92, "quadrupole_splitting_mm_per_s": -0.16, "Vzz_1e21_V_per_m2": -1.06, "asymmetry": 0, "Vzz_axis": "along c"}}}, "structure": {"origin_choice": 2, "cell": {"a": 4.141, "c": 9.047}, "sites": [["Ac", "2c", 0.25, 0.25, 0.3546], ["Ir", "2a", 0.75, 0.25, 0], ["As", "2c", 0.25, 0.25, 0.85], ["O", "2b", 0.75, 0.25, 0.5]], "relaxed_in": "r²SCAN", "starting_structure": "a calculated one from the Alexandria database"}, "ground_state": {"method": "r²SCAN", "program": "dft", "energy_above_hull_meV_per_atom": 0, "magnetic_order": "none"}, "notes_on_the_results": {"notes": ["The parameters are for atoms at rest. Velocities are for the γ ray of 73 keV. The splitting has the sign of eQVzz, for the ground level's tabulated quadrupole moment Q of +751 mb (Stone, IAEA, INDC(NDS)-0833, 2021).", "At Ir, a coarser mesh of k-points changes the quadrupole splitting by 0.02 mm/s.", "By Löwdin's projections in the DFT code, Ir's d orbitals hold 8.06 electrons, and dxy + dx²−y² − (dxz + dyz)/2 − dz² is −0.18, with z along the axis of Vzz. These counts move charge from anions to cations, so they compare only between sites with like neighbours, and to about 0.03 electron. A positive imbalance makes Vzz more positive, but uneven p orbitals, which aren't counted, often outweigh it.", "The isomer shift is against Ir metal, from the density at the nucleus by a straight line that is fitted to the measured shifts of 7 sites. So few sites make the known error itself unsure, and five of them are complex ions, which we calculated in salts of our own choice."]}, "run_times": {"this_property": ["r²SCAN single point with electric field gradients (8 atoms, 2,560 k-points): 41 s on 4 vCPUs (Intel Xeon).", "r²SCAN single point with electric field gradients on a coarser k-mesh as a check (8 atoms, 1,210 k-points): 26 s on 4 vCPUs (Intel Xeon).", "r²SCAN single point (8 atoms, 576 k-points): 25 s on 4 vCPUs (Intel Xeon).", "Together these used 6.1 vCPU-minutes."]}}